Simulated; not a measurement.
{"formula": "LaMg2SnGe", "space_group": "I4mm", "property": "orbital make-up of the electronic states", "method": {"name": "r²SCAN, with Löwdin's projections of the states", "program": "our DFT code", "known_error": "In our tests on 61 crystals, our DFT code and VASP agreed within 0.05 eV on a centre and 1 point on a share nine times in ten, but another choice of orbitals often changes a share by 10 to 60% of itself, and typically moves a centre by 0.1 eV, or by 0.3 for an early metal's d and 0.7 for a metal's p."}, "notes": ["Our DFT code projects the states on free atoms' orbitals, made orthogonal by Löwdin's method, and our own script averages over energy, so counts and shares are approximate.", "A shell's centre is the mean energy of the middle 80% of its filled states, over all its element's atoms, and its marks are the means around their 10% and 90% points. Its count includes its share of the bonds, so a formally empty shell has one too.", "Energies are from the Fermi level, and states are counted down to −12 eV, or −17 for La 5d, Sn 5s, Sn 5p, Ge 4s and Ge 4p. A shell may have gaps between its marks, so its centre is a mean and needn't be a level. Weight in a distant band can pull a mark far out, and the centre too.", "Densities of states are of both spins, and are converged to about 5%, except beside narrow peaks and in dips. Those at the Fermi level are averaged over about 0.1 eV, so beside a steep edge they take in its tail.", "The rest of the states lies in shells that aren't named, such as most elements' outer s, or in no orbital, as between the atoms. Most metals' empty p shells aren't projected on, so their neighbours' counts and shares take in part of that weight.", "The d shell of La is wide enough to take in part of the neighbours' states, so its weight in the filled states and at the Fermi level can be too high.", "The f shell of La is empty in the free atom, so its count is mixed in from other states, and its weight in the filled states and at the Fermi level depends much on the projection.", "These states are calculated without spin–orbit coupling, which would split Sn 5p."], "structure": {"cell": {"a": 4.479, "c": 12.239}, "sites": [["La", "2a", 0, 0, 0], ["Mg", "4b", 0, 0.5, 0.24], ["Sn", "2a", 0, 0, 0.3884], ["Ge", "2a", 0, 0, 0.611]], "relaxed_in": "r²SCAN", "starting_structure": "a calculated one from the Open Quantum Materials Database"}, "values": {"filled_shells": {"La 5d": {"electrons_per_atom": 2.3, "centre_eV": -1.99, "lower_mark_eV": -6.7, "upper_mark_eV": -0.2}, "La 4f": {"electrons_per_atom": 0.2, "centre_eV": -1.24, "lower_mark_eV": -4.2, "upper_mark_eV": -0.1}, "Sn 5s": {"electrons_per_atom": 1.5, "centre_eV": -7.6, "lower_mark_eV": -9.4, "upper_mark_eV": -3.4}, "Sn 5p": {"electrons_per_atom": 3.5, "centre_eV": -2.47, "lower_mark_eV": -5.1, "upper_mark_eV": -0.7}, "Ge 4s": {"electrons_per_atom": 1.6, "centre_eV": -8.69, "lower_mark_eV": -9.7, "upper_mark_eV": -4.3}, "Ge 4p": {"electrons_per_atom": 3.6, "centre_eV": -2.63, "lower_mark_eV": -4.9, "upper_mark_eV": -1.0}}, "states_at_the_fermi_level_per_eV_per_atom": 0.48, "mean_states_per_eV_per_atom_in_ranges_from_the_fermi_level": {"−1.5 to 0 eV": 0.38, "−0.3 to 0 eV": 0.55, "0 to 0.3 eV": 0.35, "0 to 1.5 eV": 0.46}, "shares_at_the_fermi_level_percent": {"La 5d": 40, "Sn 5p": 17, "Ge 4p": 16, "La 4f": 6, "Sn 5s": 3, "Ge 4s": 3, "the rest": 15}, "states_at_the_fermi_level_per_eV_per_atom_of_its_element": {"La 5d": 0.95, "La 4f": 0.14, "Sn 5s": 0.06, "Sn 5p": 0.42, "Ge 4s": 0.06, "Ge 4p": 0.39}}, "ground_state": {"method": "r²SCAN", "program": "our DFT code", "energy_above_hull_meV_per_atom": 44, "magnetic_order": "none"}, "notes_on_the_results": {"notes": ["Within 1.5 eV of the Fermi level the density of states, per eV and atom and averaged over about 0.1 eV, is highest (1.43) at the upper end of that range. Within 1.5 eV of the Fermi level it is lowest (0.26) at +0.35 eV."]}, "run_times": {"this_property": ["Our DFT code, r²SCAN single point with density of states (5 atoms, 9×9×9 k-mesh, 16×16×16 k-mesh for the density of states): 24 s on 16 vCPUs (AMD EPYC)."]}}